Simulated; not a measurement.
{"formula": "Y2FeCoAl4", "space_group": "Amm2", "property": "magnetic moments under pressure", "method": {"name": "r²SCAN, from cells of slightly less and more volume with the shape and atoms relaxed, at 0 K", "program": "dft", "known_error": "In our tests of r²SCAN on three strongly magnetic metals, the net moment's fall with pressure was within 12% of the measured one in two of them, but three times too small in YFe₂, and in 29 crystals whose d ln m/d ln V was 1 or more, another meta-GGA found no magnetic order in half, and typically differed by a factor of two in the rest."}, "notes": ["The remaining notes are on the crystal's structure and ground state.", "r²SCAN puts the magnetic metals Cr, Fe and Co too low in energy beside many of their compounds, so one that has been made can seem unstable, most of all where that element is among its competing phases.", "r²SCAN can give a metal moments that are too large, or that the real one lacks, and can choose the wrong order."], "caution": "The crystal's structure or ground state is in some doubt; see the notes after the results.", "values": {"log_moment_slope_with_log_volume": 0.97, "hydrostatic_bulk_modulus_GPa": 87.6}, "structure": {"cell": {"a": 6.998, "b": 4.018, "c": 10.277}, "sites": [["Y", "2a", 0, 0, 0], ["Y", "2b", 0.5, 0, 0.1238], ["Fe", "2a", 0, 0, 0.2767], ["Co", "2b", 0.5, 0, 0.8497], ["Al", "4c", 0.2005, 0, 0.7235], ["Al", "4c", 0.3114, 0, 0.4047]], "relaxed_in": "r²SCAN", "starting_structure": "a calculated one from the Open Quantum Materials Database"}, "ground_state": {"method": "r²SCAN", "program": "dft", "energy_above_hull_meV_per_atom": 86, "magnetic_order": "antiferromagnetic"}, "notes_on_the_results": {"notes": ["With 2% less and more volume (steps of 0.02 in ln V), and the shape and atoms relaxed, in the same magnetic order, the pressure changes by +1.82 and −1.68 GPa, which is a bulk modulus of 87.6 GPa. Each 1% of volume changes a by 0.29%, b by 0.22% and c by 0.49%.", "The integral of the spin density's size, which is 0.37 μB per atom, changes by −1.94% when squeezed and by +1.93% when stretched, so d ln m/d ln V is 0.97.", "The remaining notes are on the crystal's structure and ground state.", "Against the structure on which the magnetic orders were first compared, the lowest one's relaxation strains the crystal by up to 1.2% and shifts atoms by up to 0.05 Å."]}, "run_times": {"this_property": ["r²SCAN relaxation in a fixed cell, 8 runs (16 atoms, 300 k-points, spin-polarised): from 37 s (2 steps) to 4.1 min (4 steps) on 16 vCPUs, summing to 17 min."]}}